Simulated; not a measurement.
{"formula": "LiCe2CuO2Se2", "space_group": "P-4m2", "property": "effective masses", "method": {"name": "r²SCAN without spin–orbit coupling or phonons, as the bare bands' conductivity masses, averaged over each edge's carriers at 300 K", "program": "The DFT code and BoltzTraP2 26.3.1", "known_error": "We have no test on magnets or on bands as narrow as its holes', whose masses depend strongly on the functional, and whose real carriers often hop as small polarons."}, "notes": ["A carrier's mass is the harmonic mean over directions.", "The distance to the next band is the least at one k-point, among the states within 0.1 eV of the edge.", "The moments are held in their order, which a real crystal may have lost at 300 K. Another order, even of nearly the same energy, can halve or double a heavy mass.", "Values are capped at 50 mₑ. A heavier mass is only rough, and the interpolation's noise can make it far too light.", "The magnetic cell is 4 times as large as the crystal's primitive cell. That folds the bands, so the next band can be the same one, brought from another wavevector.", "The remaining notes are on the crystal's structure and ground state.", "r²SCAN leaves the 4f electron of trivalent Ce at the Fermi level, which can make an insulator a metal. A partly filled 4f shell has several states in r²SCAN, and a calculation can end in one that is up to 0.1 eV per atom above the lowest. r²SCAN binds monovalent Cu in oxides too weakly against divalent Cu and the metal, by about 0.1 eV for each Cu atom in our test against measurement. So it makes Cu₂O unstable against CuO and Cu, though the real one is stable.", "Beside the open 4f shell of trivalent Ce, Eu or Yb, the gap in r²SCAN usually opens at the 4f levels, and was 4 to 8 times too narrow in our tests on five oxides.", "r²SCAN can choose the wrong magnetic order, or give one to a crystal that really has none."], "caution": "Some of these results are doubtful; see the notes after them.", "structure": {"cell": {"a": 4.043, "c": 8.792}, "sites": [["Li", "1a", 0, 0, 0], ["Ce", "2g", 0, 0.5, 0.3628], ["Cu", "1b", 0.5, 0.5, 0], ["O", "1c", 0.5, 0.5, 0.5], ["O", "1d", 0, 0, 0.5], ["Se", "2g", 0, 0.5, 0.8317]], "relaxed_in": "r²SCAN", "starting_structure": "a calculated one from the Open Quantum Materials Database"}, "values": {"electron_mass_mₑ": 2.2, "electron_masses_by_direction_mₑ": {"in the ab plane": 1.5, "along c": 29}, "electron_density_of_states_mass_mₑ": 2.4, "effective_density_of_conduction_states_at_300_K_per_cm3": 9.4e+19, "distance_to_the_next_conduction_band_of_its_spin_eV": 0.1, "hole_mass_mₑ": "over 50", "hole_masses_by_direction_mₑ": {"in the ab plane": "over 50", "along c": "over 50"}, "hole_density_of_states_mass_mₑ": 32, "effective_density_of_valence_states_at_300_K_per_cm3": 4.6e+21, "distance_to_the_next_valence_band_of_its_spin_eV": 0.0}, "ground_state": {"method": "r²SCAN", "program": "dft", "energy_above_hull_meV_per_atom": 14, "magnetic_order": "antiferromagnetic", "kind_of_order_is_decided_in_this_method": false}, "notes_on_the_results": {"notes": ["Holes: 54 mₑ in the ab plane and 970 along c, with a harmonic mean of 79. Their density-of-states mass, with all bands and valleys, is 32.4 mₑ. Two bands of one spin meet at the edge, to within 5 meV.", "The gap of these bands, 0.64 eV, is well under HSE06's, 2.99, so their edges may be other states than the real ones, or have other shapes.", "The conduction band may be cerium's 4f, which r²SCAN misplaces.", "The interpolation failed our checks on a uniform k-mesh of 125 points, so these masses are from one of 250, with any finer points near the band edges.", "The remaining notes are on the crystal's structure and ground state.", "The magnetic order is undecided, since the states that were compared may fill their orbitals differently."]}, "run_times": {"this_property": ["r²SCAN single point with band energies, 12 runs (32 atoms, 96 k-points, spin-polarised): from 29 min (bands at 1 k-point) to 63 min (bands at 70 k-points) on 16 vCPUs (Intel Xeon), summing to 8.6 h.", "BoltzTraP2, band interpolation and Boltzmann transport, 2 runs (32 atoms, 32 bands): 6 s (354 irreducible k-points) and 8 s (102 irreducible k-points) on 4 vCPUs (AMD EPYC).", "Together these used 138 vCPU-hours."]}}